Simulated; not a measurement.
{"formula": "AgAlSe2", "space_group": "I-42d", "property": "vacancy", "of": {"defect": "Se vacancy", "charge": 0}, "method": {"name": "r²SCAN supercell, relaxed in a fixed cell", "program": "dft", "known_error": "In 25 pure metals the vacancy's energy was 0.3 eV from the measured one on average and up to 1.1 eV off, and five vacancies other than O's in compounds with a gap were 0.2 to 1.1 eV too low; no alloy or metallic compound was checked, and of magnetic compounds only two oxides, whose O vacancies were 0.3 and 0.9 eV too high."}, "notes": ["It is in a supercell of 64 atoms that repeats every 12.0 Å.", "In the compound the chemical potential of Se is at most its element's, and wherever it is lower, the vacancy costs less by as much.", "Only the neutral defect was calculated, though in a crystal with a gap a charged one may cost less.", "The remaining notes are on the crystal's structure and ground state.", "r²SCAN puts Cu's and Ag's filled d levels too high, so such a compound's gap is typically 0.6 to 1.1 eV too narrow, and can close."], "values": {"formation_energy_with_its_atom_put_in_its_element_eV": 2.94, "the_same_with_no_atom_moved_eV": 4.35, "element_as": "trigonal Se (space group P3_121)", "change_of_net_moment_muB": 0.0}, "structure": {"cell": {"a": 6, "c": 10.939}, "sites": [["Ag", "4a", 0, 0, 0], ["Al", "4b", 0, 0, 0.5], ["Se", "8d", 0.2876, 0.25, 0.125]], "relaxed_in": "r²SCAN", "starting_structure": "a measured one from the Crystallography Open Database"}, "ground_state": {"method": "r²SCAN", "program": "dft", "energy_above_hull_meV_per_atom": 0, "magnetic_order": "none"}, "notes_on_the_results": {"notes": ["Relaxing moves the nearest atoms: 2 Al by 0.17 Å inwards on average; 2 Ag by 1.21 Å inwards on average. The distances that shorten by 0.4 Å or more, to under 3.6 Å, are 1 Ag–Ag from 4.06 to 2.67 Å, 2 Ag–Al from 4.24 to 2.85 Å, 2 Ag–Al from 4.06 to 2.92 Å and 2 Ag–Ag from 4.06 to 3.58 Å.", "The crystal's gap in r²SCAN is 1.79 eV, and the vacancy leaves no level deep in it, and no free electrons or holes. Its empty levels lie down to about 0.2 eV under the conduction band, and its filled levels lie in the valence band or near it, so any electrons that it frees lie that low, which doesn't rule out a deep donor.", "A learned potential (PET-OMat) gave DFT its first guess. It also pushed the atoms around this vacancy to look for other minima, and the lowest that it reached in that way led DFT to the same energy as another starting structure. From the undistorted crystal, DFT reached the same energy."]}, "run_times": {"this_property": ["The learned potential PET-OMat, relaxations of a supercell with a vacancy (63 atoms, 1 defect position): 50 s on 16 vCPUs (AMD EPYC).", "r²SCAN relaxation in a fixed cell, 4 runs (9 k-points): from 45 s (64 atoms, 6 steps) to 2.6 min (63 atoms, 11 steps) on 16 vCPUs (AMD EPYC), summing to 5.9 min.", "r²SCAN single point, 8 runs (63 atoms): from 31 s (9 k-points) to 1.7 min (9 k-points, spin-polarised) on 16 vCPUs, summing to 8.7 min.", "r²SCAN single point, 2 runs (8 atoms): 9 s (72 k-points) and 10 s (128 k-points) on 4 vCPUs (AMD EPYC).", "Together these used 4.1 vCPU-hours.", "Its runs, timed or not, include those on the perfect crystal, but not any shared ones behind its element's energy."]}}